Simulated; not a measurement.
{"formula": "CoSn2", "space_group": "C2/m", "property": "Mössbauer parameters", "of": {"nucleus": "119Sn"}, "method": {"name": "r²SCAN", "program": "dft", "known_error": "In our tests its isomer shifts missed 27 measured ones by 0.12 mm/s on average, and its splittings were typically a quarter off, and too large for tin(II)."}, "notes": ["The parameters are for atoms at rest. Velocities are for the γ ray of 23.87 keV. The splitting has the sign of eQVzz, for the excited level's tabulated quadrupole moment Q of −132 mb (Stone, IAEA, INDC(NDS)-0833, 2021). A site's number counts its element's sites in the structure's order.", "The isomer shift is against CaSnO₃ or SnO₂, from the density at the nucleus by a straight line that is fitted to the measured shifts of 27 sites. How well it ranks similar crystals hasn't been tested.", "Spin–orbit coupling is left out, which can move the gradients at and beside Sn. In our tests it moved some heavy elements' by next to nothing, and Bi's in Bi₂Se₃ by over half.", "The remaining notes are on the crystal's structure and ground state.", "r²SCAN puts the magnetic metals Cr, Fe and Co too low in energy beside many of their compounds, so one that has been made can seem unstable, most of all where that element is among its competing phases. r²SCAN puts grey tin, the reference for Sn, about 0.1 eV per atom too far below white tin, the metal (against the real difference in Mehl et al., arXiv:2010.07168). So a metal's formation energy can be about 0.1 eV too high for each Sn atom, as our fit to measured intermetallics also finds, with a wide scatter. That changes its energy above the hull only where elemental Sn is a competing phase."], "caution": "The crystal's structure or ground state is in some doubt; see the notes after the results.", "structure": {"cell": {"a": 12.57, "b": 4.038, "c": 4.934, "beta": 102.21}, "sites": [["Co", "4i", 0.2095, 0, 0.3397], ["Sn", "4i", 0.1744, 0, 0.8207], ["Sn", "4i", 0.4197, 0, 0.6909]], "relaxed_in": "r²SCAN", "starting_structure": "a calculated one from the Alexandria database"}, "values": {"sites": {"Sn1": {"isomer_shift_mm_per_s": 2.04, "quadrupole_splitting_mm_per_s": 2.27, "Vzz_1e21_V_per_m2": -25.4, "asymmetry": 0.71, "Vzz_axis": "towards a neighbouring Co"}, "Sn2": {"isomer_shift_mm_per_s": 2.28, "quadrupole_splitting_mm_per_s": -1.72, "Vzz_1e21_V_per_m2": 20.8, "asymmetry": 0.01, "Vzz_axis": "at 89° to its shortest bond (to Co)"}}, "mean_isomer_shift_mm_per_s": 2.16}, "ground_state": {"method": "r²SCAN", "program": "dft", "energy_above_hull_meV_per_atom": 152, "magnetic_order": "none"}, "notes_on_the_results": {"notes": ["By Löwdin's projections, Sn1's valence shell holds 1.48 s and 2.59 p electrons, of which the p orbital along the axis of Vzz holds 1.02 electrons, and the two across it 0.79 each on average; Sn2's valence shell holds 1.56 s and 2.54 p electrons, of which the p orbital along the axis of Vzz holds 0.72 electrons, and the two across it 0.91 each on average. These counts move charge from anions to cations, so they compare only between sites with like neighbours, and to about 0.03 electron. In our tests such counts followed large changes of a gradient, but not always those of about 10%. In a few test crystals an s electron was worth about +3.6 mm/s of shift, and a p electron −0.4.", "The remaining notes are on the crystal's structure and ground state.", "Another structure of this formula, one built by analogy with a form of IrSn₂, in space group Fm-3m, lies 94 meV per atom below the crystal.", "Another structure of this formula, a measured one (COD 1524261) in space group I4/mcm, lies 38 meV per atom below the crystal."]}, "run_times": {"this_property": ["r²SCAN single point with electric field gradients, 2 runs (6 atoms): 18 s (1,600 k-points) and 34 s (3,360 k-points) on 16 vCPUs (Intel Xeon).", "r²SCAN single point (6 atoms, 768 k-points): 80 s on 4 vCPUs (Intel Xeon).", "Together these used 19 vCPU-minutes."]}}